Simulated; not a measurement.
{"formula": "K3Tl3NiF8", "space_group": "R-3m", "property": "band gap", "method": {"name": "HSE06, without phonons or spin–orbit coupling, but for the values that name the coupling", "program": "dft", "known_error": "In our tests on 44 magnetic insulators of 3d metals, HSE06 missed the measured gap, mostly an edge of absorption, by 0.7 eV on average, and was usually too wide."}, "notes": ["The least direct gap is taken within one spin.", "Excitations within a partly filled d shell can absorb light far below this gap.", "That is with the moments along c, and is only an estimate, since a magnet's band edges may be other states in the two methods.", "Coordinates of k are in the reciprocal axes of the conventional cell.", "The remaining notes are on the crystal's structure and ground state.", "r²SCAN+U can choose the wrong magnetic order, or give one to a crystal that really has none."], "caution": "The crystal's structure or ground state is in some doubt; see the notes after the results.", "structure": {"cell": {"a": 7.41, "c": 18.863}, "sites": [["K", "9d", 0.5, 0, 0.5], ["Tl", "9e", 0.5, 0, 0], ["Ni", "3b", 0, 0, 0.5], ["F", "6c", 0, 0, 0.2436], ["F", "18h", 0.1313, 0.8687, 0.5621]], "relaxed_in": "r²SCAN+U (U = 2.4 eV on Ni)", "starting_structure": "a calculated one from the Alexandria database"}, "values": {"band_gap_eV": 4.38, "gap_type": "indirect", "valence_top_at": "zone-boundary point k = (0.5, 0, 0.5)", "conduction_bottom_at": "zone-boundary point k = (0, 0.5, 1)", "least_direct_gap_eV": 4.48, "least_direct_gap_at": "zone-boundary point k = (0.5, 0, 0.5)", "band_gap_with_spin_orbit_eV": 4.23, "sizes_of_the_largest_moments_within_atomic_spheres_μB": {"Ni": 1.77}}, "ground_state": {"method": "r²SCAN+U", "program": "dft", "energy_above_hull_meV_per_atom": 65, "band_gap_eV": 3.65, "band_gap_with_spin_orbit_eV": 3.49, "magnetic_order": "ferromagnetic", "kind_of_order_is_decided_in_this_method": false}, "notes_on_the_results": {"notes": ["Both edges belong to the minority spin.", "The gap with spin–orbit coupling is HSE06's, less the 0.15 eV that the coupling takes from the gap in r²SCAN+U on this structure.", "The remaining notes are on the crystal's structure and ground state.", "The magnetic order is undecided, since the lowest states are too close to rank with confidence. The spins lie 7.4 Å or more apart and hardly couple, so they would be paramagnetic at all but the lowest temperatures.", "The gap depends on the order: in r²SCAN+U and on the same k-points, another state, with opposed spins and no net moment, has a gap that is 0.13 eV wider."]}, "run_times": {"this_property": ["HSE06 single point with band energies (15 atoms, 16 k-points, bands at 2 k-points, spin-polarised): 39 s on 16 vCPUs (Intel Xeon)."]}}